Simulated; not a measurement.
{"title": "an adsorbed Co atom taking Cl from the terrace, and leaving as CoCl, on Co(0001) with 1 Cl on the cell's terrace", "sort": "a metal adatom's uptake of a ligand, and its desorption", "process": "chemical etching, by neutral molecules or atoms in a vacuum, with no ions, light or solvent", "equation": "*Co + *Cl → CoCl(g)", "notation": "A star marks an atom or group that is bound to the metal, and (g) one molecule in the gas. The adatom is written with every ligand that touches it, whether or not that also touches the terrace.", "surface": "Co(0001), with one Co adatom as *Co, and 1 further Cl on the terrace in each cell (1.2 per nm²). A learned potential relaxed 240 arrangements, and DFT 3 of the lowest that have just those ligands on the adatom, a further Cl near it and a whole terrace. The lowest that kept those ligands and the terrace in DFT is used, and another form may be lower.", "series": [{"series": "A metal's adatom takes a ligand from the terrace and desorbs (the element that it takes: Cl; the atoms of that element that it already has: 0; its other ligands, which are O atoms: 0; the atoms of that element on the cell's terrace: 1)", "what_changes": "the metal and its face", "here": "Co on Co(0001)"}, {"series": "A metal's adatom takes a ligand from the terrace and desorbs (the metal and its face: Co on Co(0001); the atoms of that element that it already has: 0; its other ligands, which are O atoms: 0; the atoms of that element on the cell's terrace: 1)", "what_changes": "the element that it takes", "here": "Cl"}, {"series": "A metal's adatom takes a ligand from the terrace and desorbs (the metal and its face: Co on Co(0001); the element that it takes: Cl; its other ligands, which are O atoms: 0; the atoms of that element on the cell's terrace: 1)", "what_changes": "the atoms of that element that it already has", "here": 0}], "method": {"slab": "The slab was cut from the bulk crystal, with 4 atomic layers. The lowest 2 are held at the bulk's places. For this record DFT relaxed all but the 32 held atoms of the slab's 66 (Co₆₅Cl), in a periodic cell of 9.85 by 9.85 Å at 120° (0.84 nm²) that is 22.5 Å high.", "dft": "Plane-wave PAW DFT, with a cutoff of 510 eV (around which the plane waves fade out), a 3×3 mesh of k-points shifted from Γ by 0.5 and 0.5 of a step, Gaussian smearing of 0.2 eV and a dipole correction. Each gas is one molecule in a box, at the same cutoff. Structures were converged on r²SCAN+rVV10's own forces, to 0.03 eV/Å unless a doubt says otherwise, by our optimiser, in which a learned potential only chooses the next point. Each energy is then a single point with a search for lower electronic states, magnetic ones included. That search keeps the metal's magnetic order.", "search": "Paths were searched with the potential PET-OMat (PET-OMat-S 1.0, learned from PBE with spin), with D3(BJ) added. From 2 choices of reacting atoms it relaxed 95 poses with the bonds half made, tried to climb from 2 of them to saddles, and drove the bonds from 10 other starts, and found 12 paths, repeats included. The choices were of these sorts: with Cl pulled along the terrace; with Cl pulled off the terrace. 4 of the lowest paths were then tried in DFT. Each saddle has a negative curvature in DFT, and was followed down on both sides. A lower path, or another reaction altogether, may exist. Beside those counts, a second search from 22 new starts, with another learned potential, offered DFT two further paths. Lastly, a learned potential tried 216 hops, turns and uptakes, in search of a lower route, with any minima that the terrace's symmetry or an exchange of like atoms relates taken as one. DFT sized 1 route, by a few steps of relaxation at new minima, and across the proposed modes of new saddles. The record gives the best that DFT then followed, with each saddle converged and followed down on both sides. Not every saddle's vibrations were calculated, and at those without, only a few directions were tested for a second negative curvature.", "zero_point_terms": "They are harmonic, from the vibrations of 8 atoms at and around the reacting bonds, with all the others held.", "warnings": "The optimiser's points go through the program's interface for dynamics, which can warn of a trajectory's energy whenever the search jumps to an unrelated structure. A real change of electronic state at a given structure shows against its single point, and is then listed as a doubt."}, "known_errors": ["This sort of step hasn't been checked against measurements. In a related check of 14 measured bonds of H, O, Cl and I atoms to metals, r²SCAN+rVV10 overbound by a mean 12% (28% in the four with a halogen), where RPBE erred by 5%.", "In 25 such steps whose site and path were searched again, from other seeds and harder, the barrier moved by a mean 0.09 eV (16%). It fell by 0.1 to 0.2 eV in four, and rose by 0.1 to 0.5 eV in six. ", "Energies are electronic ones, extrapolated to no smearing, with no zero-point, thermal or entropy terms and no spin–orbit coupling. They hold for this slab and coverage, and the slab's size wasn't varied for this case.", "The adatom stands for one that a step edge, an ion or earlier etching has supplied, and the cost of making it isn't included. Real metals often etch through a thicker reacted layer, or as dimers and trimers, which weren't calculated."], "doubts": ["The leaving molecule has an open shell, for which semilocal DFT without spin–orbit coupling is less sure. That bears only on the energies to the gas."], "reacting_bonds": {"mechanism_searched": "The adatom binds one more Cl, which may also stay bound to the terrace. The path ends at the adsorbed CoCl, if that has a minimum, and the desorption is then given only as an energy.", "bonds_to_form": ["Co65–Cl66"], "bonds_free_to_break_or_stay": ["Co52–Cl66", "Co53–Cl66", "Co56–Cl66"]}, "outcome": "4 saddles were found on the path. The step's largest rise is from intermediate 1 to the products apart. The path's end is barely a minimum, and would hardly last. At the path's end the new ligand is on 3 terrace atoms.", "values": [{"quantity": "barrier", "definition": "The energy of saddle 4 less that of intermediate 1. It's the path's largest rise from a minimum to a later saddle.", "eV": {"r²SCAN+rVV10": 0.23, "rev-vdW-DF2": 0.27, "RPBE": 0.23}, "agreement": "The slab's 2 methods with dispersion span 0.04 eV, or 17% of r²SCAN+rVV10's value.", "zero_point_term_to_add_eV": {"r²SCAN+rVV10": -0.02}}, {"quantity": "reverse barrier", "definition": "The energy of saddle 4 less that of the path's end. It's the largest such rise on the way back from the path's end, from a minimum that has the new bond, and before any clearly lower one that lacks it.", "eV": {"r²SCAN+rVV10": 0.02, "rev-vdW-DF2": 0.04, "RPBE": 0.04}, "agreement": "The slab's 2 methods with dispersion span 0.02 eV.", "zero_point_term_to_add_eV": {"r²SCAN+rVV10": 0.0}}, {"quantity": "largest rise", "definition": "Each method's own largest rise from one state to a later one, between the reactants and the products, among the states that it calculated. In r²SCAN+rVV10 it's from intermediate 1 to the products apart.", "eV": {"r²SCAN+rVV10": 3.93, "rev-vdW-DF2": 3.91, "RPBE": 2.81}, "agreement": "The slab's 2 methods with dispersion span 0.02 eV, or 1% of r²SCAN+rVV10's value.", "zero_point_term_to_add_eV": {"r²SCAN+rVV10": -0.03}}, {"quantity": "reaction energy", "definition": "The energy of the products apart less that of the surface before the step. It's negative where the step releases energy. The surface after was relaxed from an earlier path's end, and may not be in its lowest form.", "eV": {"r²SCAN+rVV10": 3.92, "rev-vdW-DF2": 3.91, "RPBE": 2.81}, "agreement": "The slab's 2 methods with dispersion agree on the sign, and span 0.01 eV, or 0% of r²SCAN+rVV10's value. RPBE, without dispersion, has the same sign as r²SCAN+rVV10.", "zero_point_term_to_add_eV": {"r²SCAN+rVV10": -0.03}}, {"quantity": "reaction energy before anything leaves", "definition": "The energy of the path's end less that of the surface before the step. The path's end may not be the adsorbed product's lowest form.", "eV": {"r²SCAN+rVV10": 0.2, "rev-vdW-DF2": 0.23, "RPBE": 0.2}, "zero_point_term_to_add_eV": {"r²SCAN+rVV10": -0.01}}, {"quantity": "desorption energy of what leaves", "definition": "The energy of the products apart less that of the path's end. It includes the surface's relaxation afterwards, and no barrier to it was searched for. The path's end may not be the adsorbed product's lowest form.", "eV": {"r²SCAN+rVV10": 3.73, "rev-vdW-DF2": 3.67, "RPBE": 2.61}, "agreement": "The slab's 2 methods with dispersion agree on the sign, and span 0.06 eV, or 2% of r²SCAN+rVV10's value. RPBE, without dispersion, has the same sign as r²SCAN+rVV10.", "zero_point_term_to_add_eV": {"r²SCAN+rVV10": -0.02}}, {"quantity": "reaction energy to the lowest adsorbed product found", "definition": "The energy of the lowest adsorbed product found, less that of the surface before the step. It came from a later check, which compared the minima that DFT had already met with any new ones that a learned potential proposed and DFT relaxed. No path to it is given. In it the adatom is on 3 terrace atoms, and has Cl at 2.09 Å (clear of the terrace).", "eV": {"r²SCAN+rVV10": 0.06, "RPBE": -0.24}}, {"quantity": "desorption energy from the lowest adsorbed product found", "definition": "The energy of the products apart less that of this adsorbed product. No barrier to it was searched for.", "eV": {"r²SCAN+rVV10": 3.87, "rev-vdW-DF2": 3.74, "RPBE": 3.05}, "agreement": "The slab's 2 methods with dispersion agree on the sign, and span 0.13 eV, or 3% of r²SCAN+rVV10's value. RPBE, without dispersion, has the same sign as r²SCAN+rVV10."}], "rate_constants": {"about": "log₁₀ of rates in s⁻¹ over one saddle at one site, by harmonic transition-state theory. Each takes its method's energies, and r²SCAN+rVV10's quantum vibrations of the atoms that the zero-point terms cover, with those under 50 cm⁻¹ raised to that. The spread is that of the methods with dispersion. It isn't the whole error, since tunnelling, other paths, anharmonic motion and the other atoms' entropy are left out. None is given where a barrier is too low for the theory, or from a molecule that the method binds by under 3kT. They haven't been checked against measurements, and aren't rates of growth or etching.", "tables": [{"of": "From intermediate 1 over saddle 4. The products lie above this saddle, so the whole step can be far slower.", "rates": [{"celsius": 25, "log10_per_second": {"r²SCAN+rVV10": 9.0, "rev-vdW-DF2": 10.3, "RPBE": 10.3}, "spread_in_decades": 1.3}, {"celsius": 250, "log10_per_second": {"r²SCAN+rVV10": 10.6, "rev-vdW-DF2": 11.4, "RPBE": 11.4}, "spread_in_decades": 0.8}, {"celsius": 600, "log10_per_second": {"r²SCAN+rVV10": 11.5, "rev-vdW-DF2": 11.9, "RPBE": 11.9}, "spread_in_decades": 0.4}]}, {"of": "Backwards from the path's end over saddle 4.", "rates": [{"celsius": 25, "log10_per_second": {"r²SCAN+rVV10": null, "rev-vdW-DF2": 11.7, "RPBE": 11.7}}, {"celsius": 250, "log10_per_second": {"r²SCAN+rVV10": null, "rev-vdW-DF2": 11.9, "RPBE": 11.9}}, {"celsius": 600, "log10_per_second": {"r²SCAN+rVV10": null, "rev-vdW-DF2": 12.1, "RPBE": 12.1}}]}]}, "states": {"about": "All of these are r²SCAN+rVV10's, unless a key names another method. An atom's number is its place in the cell, and a bonded neighbour is any atom within about 1.3 times the sum of the covalent radii, which at a saddle can be a mere contact. Energies count from the surface before the step, with any arriving gas far away. An imaginary wavenumber is from DFT's curvature along a direction that the optimiser's model gave, so its size is a lower limit. Atoms' moments are Hirshfeld's. Where a molecule has no bound empty level, its LUMO is a state of its box. A d band's centre is taken from 10 eV below the Fermi level to 5 eV above. The dipole is the whole cell's, and is positive where its positive end is on top.", "in_order": [{"state": "the surface before the step", "is": "a minimum", "energy_eV": 0.0, "lengths_Å": {"Co65–Cl66": 4.29, "Co52–Cl66": 2.34, "Co53–Cl66": 2.34, "Co56–Cl66": 2.36}, "bonded_neighbours_Å": {"Co52": "Cl66 2.34, 9 Co at 2.42 to 2.57", "Co53": "Cl66 2.34, 9 Co at 2.42 to 2.57", "Co56": "Cl66 2.36, 9 Co at 2.41 to 2.57", "Co65": "Co60 2.25, Co55 2.25, Co59 2.27", "Cl66": "Co52 2.34, Co53 2.34, Co56 2.36"}, "bader_charges_e": {"Co52": 0.13, "Co53": 0.13, "Co56": 0.17, "Co65": 0.12, "Cl66": -0.58}, "moments_muB": {"cell": 117.56, "Co52": 1.8, "Co53": 1.8, "Co56": 1.85, "Co65": 2.32, "Cl66": 0.09}, "work_function_eV": 4.53, "d_band_centres_from_the_fermi_level_eV": {"Co52": -1.84, "Co53": -1.84, "Co56": -1.87, "Co65": -2.12}, "cell's_moment_by_method_muB": {"r²SCAN+rVV10": 117.6, "rev-vdW-DF2": 108.6, "RPBE": 109.6}, "dipole_e_Å": 0.29}, {"state": "the path's start", "is": "a minimum", "energy_eV": 0.0, "lengths_Å": {"Co65–Cl66": 4.29, "Co52–Cl66": 2.34, "Co53–Cl66": 2.34, "Co56–Cl66": 2.36}}, {"state": "saddle 1", "is": "a saddle", "energy_eV": 0.06, "lengths_Å": {"Co65–Cl66": 4.63, "Co52–Cl66": 2.34, "Co53–Cl66": 2.34, "Co56–Cl66": 2.35}, "angles_deg": {"Co52–Cl66–Co65": 102, "Co53–Cl66–Co65": 109, "Co56–Cl66–Co65": 48}, "imaginary_wavenumber_per_cm": 46, "bonded_neighbours_Å": {"Co52": "Cl66 2.34, 9 Co at 2.42 to 2.55", "Co53": "Cl66 2.34, 9 Co at 2.41 to 2.56", "Co56": "Cl66 2.35, 9 Co at 2.39 to 2.56", "Co65": "Co55 2.20, Co59 2.20, Co60 2.57, Co54 2.70", "Cl66": "Co52 2.34, Co53 2.34, Co56 2.35"}, "bader_charges_e": {"Co52": 0.13, "Co53": 0.13, "Co56": 0.15, "Co65": 0.1, "Cl66": -0.58}, "moments_muB": {"cell": 117.63, "Co52": 1.79, "Co53": 1.8, "Co56": 1.83, "Co65": 2.33, "Cl66": 0.09}, "work_function_eV": 4.52, "dipole_e_Å": 0.29, "other_bonds_since_the_reactants": "Co54–Co65 formed"}, {"state": "intermediate 1", "is": "a minimum", "energy_eV": -0.01, "lengths_Å": {"Co65–Cl66": 5.13, "Co52–Cl66": 2.34, "Co53–Cl66": 2.34, "Co56–Cl66": 2.34}, "bonded_neighbours_Å": {"Co52": "Cl66 2.34, 9 Co at 2.43 to 2.54", "Co53": "Cl66 2.34, 9 Co at 2.40 to 2.54", "Co56": "Cl66 2.34, 9 Co at 2.40 to 2.54", "Co65": "Co54 2.27, Co55 2.27, Co59 2.28", "Cl66": "Co52 2.34, Co53 2.34, Co56 2.34"}, "bader_charges_e": {"Co52": 0.13, "Co53": 0.14, "Co56": 0.14, "Co65": 0.1, "Cl66": -0.57}, "moments_muB": {"cell": 117.61, "Co52": 1.79, "Co53": 1.81, "Co56": 1.81, "Co65": 2.31, "Cl66": 0.09}, "work_function_eV": 4.5, "dipole_e_Å": 0.31, "other_bonds_since_the_reactants": "Co54–Co65 formed, and Co60–Co65 parted"}, {"state": "saddle 2", "is": "a saddle", "energy_eV": 0.05, "lengths_Å": {"Co65–Cl66": 4.97, "Co52–Cl66": 2.34, "Co53–Cl66": 2.34, "Co56–Cl66": 2.34}, "angles_deg": {"Co52–Cl66–Co65": 93, "Co53–Cl66–Co65": 117, "Co56–Cl66–Co65": 53}, "imaginary_wavenumber_per_cm": 45, "bonded_neighbours_Å": {"Co52": "Cl66 2.34, 9 Co at 2.43 to 2.55", "Co53": "Cl66 2.34, 9 Co at 2.37 to 2.54", "Co56": "Cl66 2.34, 9 Co at 2.37 to 2.55", "Co65": "Co55 2.20, Co54 2.20, Co50 2.57, Co59 2.69", "Cl66": "Co56 2.34, Co53 2.34, Co52 2.34"}, "bader_charges_e": {"Co52": 0.13, "Co53": 0.14, "Co56": 0.14, "Co65": 0.1, "Cl66": -0.58}, "moments_muB": {"cell": 117.61, "Co52": 1.79, "Co53": 1.81, "Co56": 1.81, "Co65": 2.33, "Cl66": 0.09}, "work_function_eV": 4.53, "dipole_e_Å": 0.29, "other_bonds_since_the_reactants": "Co50–Co65 and Co54–Co65 formed, and Co60–Co65 parted"}, {"state": "intermediate 2", "is": "a minimum", "energy_eV": 0.01, "lengths_Å": {"Co65–Cl66": 4.93, "Co52–Cl66": 2.34, "Co53–Cl66": 2.34, "Co56–Cl66": 2.34}, "other_bonds_since_the_reactants": "Co50–Co65 and Co54–Co65 formed, and Co59–Co65 and Co60–Co65 parted"}, {"state": "saddle 3", "is": "a saddle", "energy_eV": 0.08, "lengths_Å": {"Co65–Cl66": 4.42, "Co52–Cl66": 2.35, "Co53–Cl66": 2.35, "Co56–Cl66": 2.34}, "angles_deg": {"Co52–Cl66–Co65": 84, "Co53–Cl66–Co65": 56, "Co56–Cl66–Co65": 121}, "imaginary_wavenumber_per_cm": 48, "bonded_neighbours_Å": {"Co52": "Cl66 2.35, 9 Co at 2.41 to 2.55", "Co53": "Cl66 2.35, 9 Co at 2.41 to 2.55", "Co56": "Cl66 2.34, 9 Co at 2.41 to 2.55", "Co65": "Co54 2.20, Co50 2.20, Co55 2.59, Co49 2.69", "Cl66": "Co56 2.34, Co52 2.35, Co53 2.35"}, "bader_charges_e": {"Co52": 0.13, "Co53": 0.15, "Co56": 0.13, "Co65": 0.1, "Cl66": -0.58}, "moments_muB": {"cell": 117.67, "Co52": 1.8, "Co53": 1.83, "Co56": 1.8, "Co65": 2.34, "Cl66": 0.09}, "work_function_eV": 4.52, "dipole_e_Å": 0.3, "other_bonds_since_the_reactants": "Co49–Co65, Co50–Co65 and Co54–Co65 formed, and Co59–Co65 and Co60–Co65 parted"}, {"state": "intermediate 3", "is": "a minimum", "energy_eV": 0.03, "lengths_Å": {"Co65–Cl66": 3.89, "Co52–Cl66": 2.36, "Co53–Cl66": 2.37, "Co56–Cl66": 2.33}, "other_bonds_since_the_reactants": "Co49–Co65, Co50–Co65 and Co54–Co65 formed, and Co55–Co65, Co59–Co65 and Co60–Co65 parted"}, {"state": "saddle 4", "is": "a saddle", "energy_eV": 0.22, "lengths_Å": {"Co65–Cl66": 2.72, "Co52–Cl66": 2.4, "Co53–Cl66": 2.42, "Co56–Cl66": 2.5}, "angles_deg": {"Co52–Cl66–Co65": 84, "Co53–Cl66–Co65": 56, "Co56–Cl66–Co65": 117}, "imaginary_wavenumber_per_cm": 71, "bonded_neighbours_Å": {"Co52": "Cl66 2.40, 9 Co at 2.43 to 2.55", "Co53": "10 Co at 2.42 to 2.55, Cl66 2.42", "Co56": "9 Co at 2.43 to 2.52, Cl66 2.50", "Co65": "Co49 2.21, Co54 2.24, Co53 2.43", "Cl66": "Co52 2.40, Co53 2.42, Co56 2.50"}, "bader_charges_e": {"Co52": 0.14, "Co53": 0.1, "Co56": 0.1, "Co65": 0.23, "Cl66": -0.6}, "moments_muB": {"cell": 117.57, "Co52": 1.82, "Co53": 1.82, "Co56": 1.82, "Co65": 2.27, "Cl66": 0.1}, "work_function_eV": 4.56, "dipole_e_Å": 0.27, "other_bonds_since_the_reactants": "Co49–Co65 and Co54–Co65 formed, and Co55–Co65, Co59–Co65 and Co60–Co65 parted"}, {"state": "the path's end", "is": "a minimum", "energy_eV": 0.2, "lengths_Å": {"Co65–Cl66": 2.43, "Co52–Cl66": 2.44, "Co53–Cl66": 2.54, "Co56–Cl66": 2.54}, "bonded_neighbours_Å": {"Co52": "Cl66 2.44, 9 Co at 2.45 to 2.54", "Co53": "10 Co at 2.31 to 2.60, Cl66 2.54", "Co56": "9 Co at 2.43 to 2.52, Cl66 2.54", "Co65": "Co49 2.23, Co54 2.31, Co53 2.31, Cl66 2.43", "Cl66": "Co65 2.43, Co52 2.44, Co56 2.54, Co53 2.54"}, "bader_charges_e": {"Co52": 0.13, "Co53": 0.07, "Co56": 0.09, "Co65": 0.28, "Cl66": -0.6}, "moments_muB": {"cell": 117.48, "Co52": 1.83, "Co53": 1.83, "Co56": 1.82, "Co65": 2.21, "Cl66": 0.11}, "work_function_eV": 4.58, "dipole_e_Å": 0.27, "other_bonds_since_the_reactants": "Co49–Co65, Co53–Co65 and Co54–Co65 formed, and Co55–Co65, Co59–Co65 and Co60–Co65 parted"}, {"state": "the surface after the step", "is": "a minimum", "bonded_neighbours_Å": {"Co52": "9 Co at 2.39 to 2.46", "Co53": "9 Co at 2.39 to 2.47", "Co56": "9 Co at 2.39 to 2.46"}, "bader_charges_e": {"Co52": -0.02, "Co53": -0.02, "Co56": -0.02}, "moments_muB": {"cell": 114.57, "Co52": 1.8, "Co53": 1.8, "Co56": 1.8}, "work_function_eV": 5.11, "cell's_moment_by_method_muB": {"r²SCAN+rVV10": 114.6, "rev-vdW-DF2": 106.6, "RPBE": 107.5}, "dipole_e_Å": 0.02}, {"state": "the leaving gas", "is": "a molecule of CoCl", "lengths_Å": {"Co65–Cl66": 2.05}, "bonded_neighbours_Å": {"Co65": "Cl66 2.05", "Cl66": "Co65 2.05"}, "bader_charges_e": {"Co65": 0.56, "Cl66": -0.56}, "moments_muB": {"molecule": 2.0, "Co65": 1.92}, "homo_lumo_gap_eV": {"r²SCAN+rVV10": 1.53}}]}, "structures": {"about": "Positions in Å of the reacting groups and the atoms that hold them, with the vacuum along +z. The minima and saddles are r²SCAN+rVV10's. The slab is periodic in its plane, so two bonded atoms may be printed a cell apart.", "the path's start": "Co49 1.21 0.73 11.97; Co50 0.00 2.84 11.98; Co52 2.42 -1.45 12.06; Co53 3.70 0.76 12.06; Co54 2.46 2.87 12.00; Co55 1.20 4.95 11.99; Co56 5.00 -1.46 12.12; Co59 3.73 4.96 12.01; Co60 7.40 -1.37 11.99; Co65 2.43 5.71 13.71; Cl66 3.65 -0.68 13.90", "saddle 1": "Co49 1.21 0.74 11.98; Co50 0.00 2.84 11.99; Co52 2.42 -1.43 12.06; Co53 3.69 0.78 12.07; Co54 2.46 2.91 12.09; Co55 1.15 4.98 11.93; Co56 4.97 -1.45 12.09; Co59 3.78 4.98 11.95; Co60 7.40 -1.46 12.07; Co65 2.45 5.08 13.70; Cl66 3.67 -0.69 13.89", "saddle 2": "Co49 1.20 0.72 11.98; Co50 0.04 2.87 12.09; Co52 2.41 -1.45 12.06; Co53 3.71 0.74 12.06; Co54 2.50 2.78 11.93; Co55 1.19 5.04 11.93; Co56 4.96 -1.43 12.06; Co59 3.64 4.95 12.10; Co60 7.40 -1.41 11.98; Co65 1.77 3.87 13.71; Cl66 3.68 -0.72 13.89", "saddle 3": "Co49 1.20 0.78 12.07; Co50 -0.09 2.85 11.95; Co52 2.42 -1.43 12.07; Co53 3.71 0.75 12.08; Co54 2.55 2.86 11.93; Co55 1.24 4.93 12.07; Co56 4.97 -1.46 12.06; Co59 3.70 4.98 12.00; Co60 7.39 -1.44 11.97; Co65 1.25 2.92 13.70; Cl66 3.72 -0.74 13.90", "saddle 4": "Co49 1.16 0.67 11.93; Co50 0.06 2.82 12.10; Co52 2.43 -1.44 12.08; Co53 3.70 0.77 12.09; Co54 2.50 2.90 11.98; Co55 1.23 4.98 11.98; Co56 4.95 -1.43 12.07; Co59 3.70 4.99 11.98; Co60 7.38 -1.42 11.97; Co65 2.09 1.56 13.73; Cl66 3.60 -0.68 14.03", "the path's end": "Co49 1.15 0.71 11.95; Co50 0.03 2.84 12.03; Co52 2.43 -1.42 12.11; Co53 3.75 0.75 12.02; Co54 2.47 2.88 12.04; Co55 1.23 4.98 11.98; Co56 4.96 -1.43 12.07; Co59 3.70 4.99 11.98; Co60 7.39 -1.42 11.97; Co65 2.32 1.32 13.74; Cl66 3.63 -0.69 14.11"}, "run_times": ["search for an adatom's site with the learned potential PET-OMat and D3(BJ), 2 runs (66 atoms): 93 to 118 s each on 16 vCPUs (AMD EPYC, Intel Xeon).", "r²SCAN+rVV10 relaxation, with the learned potential PET-OMat choosing the steps, 9 runs (64 to 66 atoms): 468 to 1,058 s each on 16 vCPUs (AMD EPYC, AMD EPYC 9755, Intel Xeon, Intel Xeon 6975P-C).", "r²SCAN+rVV10 single point, with a search for lower electronic states, 19 runs (64 to 66 atoms): 240 to 706 s each on 16 vCPUs (AMD EPYC, AMD EPYC 9755, Intel Xeon).", "r²SCAN+rVV10 relaxations of a molecule in the DFT code, from several shapes and spins (2 atoms): 1,070 s on 8 vCPUs (AMD EPYC).", "search for the step's paths with the learned potential PET-OMat and D3(BJ) (66 atoms): 143 s on 16 vCPUs (Intel Xeon).", "starts for a second search with the learned potential PET-OMat and D3(BJ) (66 atoms): 148 s on 8 vCPUs (AMD EPYC).", "searches for saddles and their ends with a learned potential, and not DFT, 6 runs (66 atoms): 6 to 44 s each on one shared H100.", "single points on a second search's paths with the learned potential PET-OMat and D3(BJ) (66 atoms): 37 s on 4 vCPUs (AMD EPYC).", "r²SCAN+rVV10 search for saddles and their ends in the DFT code, with the learned potential PET-OMat choosing the steps, 2 runs (66 atoms): 5,376 to 13,255 s each on 16 vCPUs (AMD EPYC 9755, Intel Xeon).", "r²SCAN+rVV10 relaxation of a molecule in the DFT code, with the learned potential PET-MAD choosing the steps, 2 runs (2 atoms): 92 to 1,140 s each on 8 vCPUs (AMD EPYC).", "r²SCAN+rVV10 single point of a molecule in the DFT code, with a search for lower electronic states, 2 runs (2 atoms): 60 to 145 s each on 8 vCPUs (AMD EPYC).", "rev-vdW-DF2 single point of a molecule in the DFT code, with a search for lower electronic states (2 atoms): 68 s on 8 vCPUs (AMD EPYC).", "RPBE single point of a molecule in the DFT code, with a search for lower electronic states (2 atoms): 46 s on 8 vCPUs (AMD EPYC).", "rev-vdW-DF2 single point, with a search for lower electronic states, 3 runs (66 atoms): 161 to 342 s each on 16 vCPUs (AMD EPYC, AMD EPYC 9755).", "RPBE single point, with a search for lower electronic states, 3 runs (66 atoms): 235 to 284 s each on 16 vCPUs (AMD EPYC, AMD EPYC 9755).", "rev-vdW-DF2 single points on 3 structures in the DFT code, with a search for lower electronic states (66 atoms): 623 s on 16 vCPUs (AMD EPYC).", "RPBE single points on 3 structures in the DFT code, with a search for lower electronic states (66 atoms): 499 s on 16 vCPUs (AMD EPYC).", "r²SCAN+rVV10 force constants by finite differences in the DFT code, 8 runs (64 to 66 atoms): 1,612 to 4,155 s each on 16 vCPUs (AMD EPYC, AMD EPYC 9755, Intel Xeon).", "r²SCAN+rVV10 force constants by finite differences in the DFT code (2 atoms): 182 s on 8 vCPUs (AMD EPYC).", "relaxations with a learned potential, and not DFT (66 atoms): 1 s on one shared H100.", "r²SCAN+rVV10 rough relaxation of a proposed saddle across its mode in the DFT code, with the learned potential PET-OMat choosing the steps, 4 runs (66 atoms): 579 to 673 s each on 16 vCPUs (AMD EPYC 9755).", "r²SCAN+rVV10 rough relaxation of a proposed minimum in the DFT code, with the learned potential PET-OMat choosing the steps, 3 runs (66 atoms): 495 to 565 s each on 16 vCPUs (AMD EPYC 9755).", "rev-vdW-DF2 single points on 5 structures in the DFT code, with a search for lower electronic states (66 atoms): 1,457 s on 16 vCPUs (AMD EPYC 9755).", "RPBE single points on 5 structures in the DFT code, with a search for lower electronic states (66 atoms): 1,265 s on 16 vCPUs (AMD EPYC 9755)."]}